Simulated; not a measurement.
{"formula": "Ti3GaN", "space_group": "Cmcm", "property": "surface energy and work function", "of": {"face": "(0 1 0)", "terminations": ["1.5 Ga (out of 2 Ga), with 2 Ti at 1.31 Å beneath it as cut", "0.5 Ga (out of 2 Ga), with 2 Ti at 1.29 Å beneath it as cut"]}, "method": {"name": "r²SCAN on a slab", "program": "dft", "known_error": "In our r²SCAN tests, work functions were 0.2 eV too low on average and up to 0.7 (37 faces of 16 crystals), and five elements' mean surface energies within 21% of measurement; compounds' are untested."}, "notes": ["The surface stress is rough: in our test on one face of a metal, it went from 0.8 to 1.9 N/m with the mesh and the thickness.", "The cut shares one plane's atoms unevenly between the two sides, and a face that ends in a whole plane can have very different values.", "The cut breaks 37.2 Ti–Ga (2.67 to 3.12 Å) and 15.7 Ti–Ti (3.13 Å) bonds per nm², for the two new faces together.", "The slab's two sides differ, so its energy and stress are their means, and any pair of numbers is in the order of the terminations.", "The slab is bare and stoichiometric. A learned potential (PET-OMat) chose its cut and starting positions, from which r²SCAN relaxed it, with its middle held. A reconstruction may have been missed, and no other thickness was tried."], "structure": {"cell": {"a": 3.091, "b": 10.601, "c": 8.263}, "sites": [["Ti", "4c", 0, 0.0416, 0.25], ["Ti", "8f", 0, 0.3745, 0.0415], ["Ga", "4c", 0, 0.7472, 0.25], ["N", "4a", 0, 0, 0]], "relaxed_in": "r²SCAN", "starting_structure": "a calculated one, made by putting other elements into a structure from the Materials Project or the Crystallography Open Database and relaxing it with the learned potential PET-OMat", "slab": {"atoms": 60, "thickness_A": 15.9, "surface_cell": {"a": 3.09, "b": 16.53, "gamma": 90.0}}}, "values": {"mean_surface_energy_J_per_m2": 2.35, "work_function_eV": [4.33, 4.06], "mean_tensile_surface_stress_averaged_over_directions_N_per_m": 2.4, "outer_atoms_move_out_from_slab_middle_A": [{"Ga": -0.05}, {"Ga": -0.06}]}, "ground_state": {"method": "r²SCAN", "program": "dft", "energy_above_hull_meV_per_atom": 0, "magnetic_order": "none"}, "notes_on_the_results": {"notes": ["Another cut of this face gives 2.42 J/m², as the mean of its two sides.", "Another cut of this face gives 2.33 J/m²."]}, "run_times": {"this_property": ["The learned potential PET-OMat, first guess at the structure, which DFT may not use (10 atoms): 7 s on 4 vCPUs (AMD EPYC).", "The learned potential PET-OMat, screening and relaxations of candidate slabs, 3 runs (at most 112 atoms): from 47 s (1 face) to 2.8 min (14 faces) on 16 vCPUs, summing to 4.5 min.", "r²SCAN relaxation in a fixed cell, 5 runs (cell with vacuum): from 25 s (30 atoms, 60 k-points, 5 steps) to 88 s (60 atoms, 36 k-points, 5 steps) on 16 vCPUs (AMD EPYC), summing to 4.5 min.", "r²SCAN single point, 5 runs (cell with vacuum): from 30 s (30 atoms, 126 k-points) to 1.8 min (60 atoms, 72 k-points) on 16 vCPUs (AMD EPYC), summing to 5.0 min.", "r²SCAN single point, 3 runs (10 atoms): from 30 s (1,440 k-points) to 3.1 min (1,638 k-points) on 4 vCPUs, summing to 4.6 min.", "r²SCAN single point (20 atoms, 936 k-points): 39 s on 16 vCPUs (Intel Xeon).", "Together these used 4.2 vCPU-hours.", "These runs were for 5 cuts of its faces together."]}}